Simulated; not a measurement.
{"formula": "Ba2MgF6", "space_group": "I4/mmm", "property": "electronic permittivity and Born charges", "method": {"name": "HSE06 perturbation theory, with the ions held, on the structure from r²SCAN", "program": "dft", "known_error": "In our tests of HSE06 on 19 crystals without moments, the electronic permittivity was typically 2% from the measured one, and at worst 35% too low."}, "notes": ["The indices and the reflectance, at normal incidence, hold well below the gap and above the vibrations, and the polarisability is by Clausius and Mossotti's relation. A single permittivity is a mean over directions, and the single index and the reflectance follow from the mean electronic permittivity. The principal indices are listed lowest first, and the birefringence is their spread.", "Tensors have x along a and y in the plane of a and b, and a Born tensor is that of the atom at its site's listed position, with a row for each direction of the field. An element's sites are numbered in the structure's order.", "The structure's stability wasn't tested in HSE06.", "The remaining notes are on the crystal's structure and ground state.", "The gap of a halide in r²SCAN is typically 25 to 35% too narrow, by our tests."], "values": {"electronic_permittivity": 2.34, "refractive_index": 1.53, "principal_refractive_indices": [1.522, 1.531, 1.531], "birefringence": 0.01, "reflectance_below_the_gap": 0.044, "electronic_polarisability_Å3_per_formula_unit": 9.8, "electronic_permittivity_tensor": [[2.35, 0, 0], [0, 2.35, 0], [0, 0, 2.32]], "born_charges_e": [{"site": "Ba", "mean": 2.65, "tensor": [[2.69, 0, 0], [0, 2.69, 0], [0, 0, 2.57]]}, {"site": "Mg", "mean": 2.04, "tensor": [[2.01, 0, 0], [0, 2.01, 0], [0, 0, 2.11]]}, {"site": "F1", "mean": -1.16, "tensor": [[-1.0, 0, 0], [0, -1.29, 0], [0, 0, -1.19]]}, {"site": "F2", "mean": -1.31, "tensor": [[-1.29, 0, 0], [0, -1.29, 0], [0, 0, -1.36]]}, {"site": "F3", "mean": -1.2, "tensor": [[-1.26, 0, 0], [0, -1.26, 0], [0, 0, -1.07]]}]}, "structure": {"cell": {"a": 4.034, "c": 16.385}, "sites": [["Ba", "4e", 0, 0, 0.3495], ["Mg", "2a", 0, 0, 0], ["F", "4c", 0, 0.5, 0], ["F", "4d", 0, 0.5, 0.25], ["F", "4e", 0, 0, 0.1174]], "relaxed_in": "r²SCAN", "starting_structure": "a calculated one, made by putting other elements into a structure from the Materials Project or the Crystallography Open Database and relaxing it with the learned potential PET-OMat"}, "ground_state": {"method": "r²SCAN", "program": "dft", "energy_above_hull_meV_per_atom": 7, "magnetic_order": "none"}, "run_times": {"this_property": ["HSE06 single point (9 atoms, 25 k-points): 7 s on 16 vCPUs (AMD EPYC).", "HSE06 DFPT permittivity and Born charges with their ground state (9 atoms, 25 k-points, further k-points of its own for the field's response): 20 s on 16 vCPUs (AMD EPYC).", "Together these used 7.2 vCPU-minutes."]}}